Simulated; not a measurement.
{"material": "amorphous SiO₂/largely crystalline HfO₂ with an oxide layer of 50% B and 50% Ra", "family": "dipole layers between amorphous silica and largely crystalline hafnia", "design": {"dopant": "Ra", "codopant": "B", "share": 50}, "added_cations_1e14_per_cm2": {"B": 3.63, "Ra": 3.63}, "method": "Learned potentials made this structure. NEP89 quenched the two films, and PET-MAD relaxed them, and then, with every mass set to 25 u, melted the middle of the stack at 5000 K, held it at 3200 K for 4.5 ps, cooled it to 1400 K in 9 ps and then to 100 K, and relaxed it. r²SCAN at 500 eV (PAW, Γ point, dipole correction) then relaxed it for up to 12 steps, towards 0.12 eV/Å. Atoms tagged 0 stayed where the potentials put them, and those tagged 2 moved as one body. The undoped stacks' and crystalline oxides' values were calculated beforehand in the DFT code, with the same PAW files. A threshold shift is the vacuum step of a blank, which is the same stack with a layer of HfO₂, less this stack's.", "check_against_measurements": "This method missed its check: for six elements, differences between mean shifts were 0.32 V off, where 0.25 was allowed and predicting no change gives 0.44. That supports a large change's direction, and not its size. The other quantities are unchecked. No measured shift was compared for B. No measured shift was compared for Ra.", "limits": "There is no silicon channel, gate metal or fixed charge, and the layer was put at the interface by hand. The potentials have no explicit long-range electrostatics. PET-MAD's energies favour large dipoles more than r²SCAN's do, so it probably exaggerates differences between layers. The slab's free faces can set its gap. The melt's height is fixed by an assumed volume for each oxide, which the added thickness mostly repeats.", "note": "This is one small glass. Its step scatters from glass to glass by 0.6 to 1.2 V, depending on the layer, so only the mean of many is a prediction. A state's shares are as the DFT code divides it among the atoms, and another division would give other shares.", "zero_of_the_shifts": "The blank only adds HfO₂ to HfO₂, which should shift nothing, yet its vacuum step lies 0.26 ± 0.05 V from that of the stack with no layer, for an unknown cause. So the zero of these shifts is unsure by about that much, and those from the blank were mostly more negative than the measured ones.", "threshold_shift_of_all_cells_V": {"mean": -0.933, "standard_error": 0.08, "cells": 128, "mean_from_the_stack_with_no_layer": -0.669}, "r2SCAN": {"vacuum_step_hafnia_less_silica_eV": -1.283, "slab_gap_eV": 3.28, "highest_filled_state_shares": {"Si": 0.0, "O": 0.92, "Hf": 0.0, "B": 0.03, "Ra": 0.04}, "lowest_empty_state_shares": {"Si": 0.01, "O": 0.51, "Hf": 0.33, "B": 0.0, "Ra": 0.14}, "threshold_shift_V": -0.226, "largest_force_left_eV_per_angstrom": 0.105, "dopants": {"B": {"effective_coordination_number": 3.15, "oxygen_bond_angstrom": 1.4, "share_of_its_oxygens_on_Si": 0.27, "share_of_its_oxygens_on_Hf": 0.45}, "Ra": {"effective_coordination_number": 6.33, "oxygen_bond_angstrom": 2.838, "share_of_its_oxygens_on_Si": 0.36, "share_of_its_oxygens_on_Hf": 0.5}}, "Si_O_Si_bridges": 45, "oxygens_on_one_Si": 6, "O_O_bonds": 0}, "structure_from_the_learned_potentials": {"cell_angstrom": [10.5, 10.5, 29.0], "elements": "Si O O O O O O Si O Si O O Si O Si Si O O O O O O O Si O Si Si Si O Si O O Si O Si O O O Si Si O O O O O O Si Si O O O O O O Si Si O O O O O Si Si O O O O Si O Si O Si O Hf Hf O Hf Hf Hf O O Hf Hf O O Hf Hf O Hf O O O O O O O Hf O Hf Hf O O O Hf O O O O O O Hf O O Hf O O O Hf O O O Hf O O O Hf O Hf O O O O O O O Hf Hf O Hf Hf O O O O O O O O B Ra O O Ra B B Ra Ra O O O B O", "tags": "000101010101000101100110101010011100000101101001111000110010110010111110122221212221221211212122211112212211221111111222222112211121212112212111111111111111111111", "positions_angstrom": [[4.192, 7.309, 6.173], [10.113, 2.678, 6.849], [5.676, 0.878, 5.051], [6.221, 3.319, 11.064], [7.445, 2.252, 6.557], [6.936, 7.585, 14.067], [2.158, 2.069, 6.328], [6.883, 7.562, 12.475], [2.629, 6.923, 5.946], [1.038, 2.448, 12.3], [1.363, 6.406, 8.274], [9.69, 6.547, 13.128], [7.486, 5.762, 8.508], [6.693, 7.176, 8.394], [5.198, 10.013, 5.87], [8.432, 0.304, 9.704], [8.448, 8.192, 6.307], [7.716, 5.153, 9.989], [10.435, 6.866, 10.534], [10.499, 6.681, 5.906], [5.989, 3.708, 5.183], [3.871, 2.917, 10.166], [2.579, 7.304, 10.631], [3.377, 1.341, 7.123], [8.207, 7.884, 11.56], [1.363, 6.176, 6.646], [9.939, 10.442, 12.405], [5.959, 2.256, 5.934], [5.93, 8.917, 12.201], [1.162, 3.162, 7.009], [6.44, 9.789, 6.892], [8.056, 4.226, 12.638], [1.348, 6.45, 9.88], [9.554, 0.366, 10.876], [8.837, 1.728, 7.154], [5.156, 6.067, 5.814], [8.263, 9.516, 8.71], [6.666, 4.734, 7.554], [5.213, 7.354, 9.011], [3.621, 3.933, 13.337], [4.788, 8.552, 5.267], [4.827, 0.71, 11.233], [4.715, 6.082, 9.914], [4.737, 2.256, 7.034], [7.062, 0.226, 10.536], [1.644, 3.34, 8.565], [6.424, 5.077, 5.96], [5.736, 9.885, 10.882], [8.905, 0.016, 13.634], [4.52, 2.674, 12.821], [2.072, 3.3, 13.237], [8.926, 6.031, 7.824], [8.643, 1.626, 8.762], [3.774, 10.405, 6.54], [4.916, 2.356, 11.276], [7.079, 4.669, 11.397], [4.245, 7.67, 7.771], [7.83, 5.786, 5.459], [5.234, 8.8, 9.803], [1.404, 4.589, 6.323], [4.036, 4.419, 14.787], [9.781, 7.548, 11.859], [8.938, 6.659, 6.314], [8.978, 0.225, 6.542], [10.158, 3.29, 12.142], [2.813, 1.052, 8.621], [2.06, 5.04, 10.392], [2.46, 2.356, 9.561], [1.569, 2.025, 10.848], [3.398, 5.874, 10.888], [6.402, 6.037, 12.033], [8.029, 9.513, 7.099], [4.321, 9.468, 20.251], [9.556, 1.392, 23.522], [4.309, 9.225, 22.421], [0.81, 7.786, 23.945], [6.057, 1.39, 23.523], [0.768, 2.928, 18.569], [9.556, 6.641, 23.521], [9.555, 4.176, 18.431], [2.558, 8.109, 22.129], [7.806, 9.228, 22.424], [2.558, 6.638, 23.518], [4.332, 4.203, 20.227], [0.804, 5.346, 23.888], [0.808, 3.975, 22.419], [9.53, 5.594, 19.8], [7.802, 5.348, 23.894], [2.546, 0.369, 19.798], [0.897, 9.499, 20.285], [7.808, 2.54, 23.948], [5.984, 6.973, 18.141], [6.058, 2.861, 22.133], [9.557, 9.397, 18.565], [7.809, 7.79, 23.949], [4.307, 7.786, 23.947], [7.806, 3.978, 22.422], [0.833, 1.508, 20.044], [7.765, 8.242, 18.553], [6.07, 0.357, 19.77], [9.633, 6.541, 15.503], [2.558, 2.858, 22.127], [4.305, 2.537, 23.947], [4.312, 8.166, 18.698], [7.803, 0.099, 23.897], [9.546, 0.139, 21.937], [2.584, 9.463, 18.29], [2.638, 6.966, 18.192], [0.81, 2.537, 23.946], [2.553, 0.134, 21.936], [2.552, 5.586, 19.816], [7.745, 4.205, 20.212], [4.321, 6.728, 20.093], [4.316, 2.898, 18.648], [9.504, 6.883, 18.009], [0.779, 6.714, 19.961], [6.046, 4.23, 18.194], [0.808, 9.225, 22.42], [9.556, 8.113, 22.133], [6.053, 0.138, 21.937], [0.804, 0.096, 23.89], [4.307, 3.976, 22.42], [2.554, 5.384, 21.935], [6.009, 9.475, 18.216], [2.577, 1.752, 18.169], [6.058, 6.638, 23.521], [6.052, 5.387, 21.935], [6.079, 5.571, 19.762], [9.61, 1.633, 18.227], [0.851, 4.213, 20.247], [4.308, 0.095, 23.892], [2.59, 4.225, 18.288], [6.058, 8.111, 22.133], [4.309, 1.498, 20.071], [9.545, 5.388, 21.936], [7.84, 2.908, 18.474], [9.557, 0.379, 19.862], [9.557, 2.862, 22.133], [2.558, 1.389, 23.52], [0.857, 8.24, 18.611], [4.307, 5.344, 23.891], [7.689, 9.484, 20.257], [6.0, 1.737, 18.147], [8.309, 8.304, 16.525], [9.546, 3.605, 14.406], [7.789, 1.495, 19.965], [0.038, 8.934, 12.242], [0.283, 3.101, 16.36], [9.536, 3.27, 15.778], [6.843, 5.465, 15.569], [1.138, 7.204, 14.313], [0.663, 0.972, 12.95], [0.415, 0.243, 15.702], [9.255, 3.714, 13.071], [10.381, 6.835, 14.318], [6.794, 9.969, 15.037], [1.928, 5.463, 15.928], [7.809, 6.738, 19.955], [3.787, 5.215, 12.304], [8.303, 3.065, 16.351], [9.585, 7.529, 16.592], [0.327, 8.297, 16.644]]}, "structure_after_r2SCAN": {"cell_angstrom": [10.5, 10.5, 29.0], "elements": "Si O O O O O O Si O Si O O Si O Si Si O O O O O O O Si O Si Si Si O Si O O Si O Si O O O Si Si O O O O O O Si Si O O O O O O Si Si O O O O O Si Si O O O O Si O Si O Si O Hf Hf O Hf Hf Hf O O Hf Hf O O Hf Hf O Hf O O O O O O O Hf O Hf Hf O O O Hf O O O O O O Hf O O Hf O O O Hf O O O Hf O O O Hf O Hf O O O O O O O Hf Hf O Hf Hf O O O O O O O O B Ra O O Ra B B Ra Ra O O O B O", "tags": "000101010101000101100110101010011100000101101001111000110010110010111110122221212221221211212122211112212211221111111222222112211121212112212111111111111111111111", "positions_angstrom": [[4.192, 7.309, 6.173], [10.113, 2.678, 6.849], [5.676, 0.878, 5.051], [6.218, 3.312, 10.98], [7.445, 2.252, 6.557], [6.88, 7.552, 14.036], [2.158, 2.069, 6.328], [6.833, 7.565, 12.453], [2.629, 6.923, 5.946], [1.047, 2.398, 12.286], [1.363, 6.406, 8.274], [9.462, 6.475, 12.982], [7.486, 5.762, 8.508], [6.693, 7.176, 8.394], [5.198, 10.013, 5.87], [8.427, 0.302, 9.707], [8.448, 8.192, 6.307], [7.749, 5.142, 9.971], [10.396, 6.932, 10.472], [10.499, 6.681, 5.906], [5.989, 3.708, 5.183], [3.874, 2.963, 10.08], [2.564, 7.322, 10.617], [3.377, 1.341, 7.123], [8.12, 7.942, 11.488], [1.363, 6.176, 6.646], [9.912, 10.431, 12.403], [5.959, 2.256, 5.934], [5.87, 8.922, 12.187], [1.162, 3.162, 7.009], [6.44, 9.789, 6.892], [8.032, 4.12, 12.575], [1.324, 6.481, 9.881], [9.567, 0.334, 10.856], [8.837, 1.728, 7.154], [5.156, 6.067, 5.814], [8.263, 9.516, 8.71], [6.666, 4.734, 7.554], [5.213, 7.354, 9.011], [3.624, 3.892, 13.268], [4.788, 8.552, 5.267], [4.795, 0.715, 11.094], [4.692, 6.089, 9.904], [4.737, 2.256, 7.034], [7.062, 0.224, 10.542], [1.644, 3.34, 8.565], [6.424, 5.077, 5.96], [5.722, 9.884, 10.862], [8.858, 0.043, 13.6], [4.491, 2.637, 12.707], [2.067, 3.286, 13.201], [8.926, 6.031, 7.824], [8.643, 1.626, 8.762], [3.774, 10.405, 6.54], [4.91, 2.353, 11.171], [7.073, 4.647, 11.355], [4.245, 7.67, 7.771], [7.83, 5.786, 5.459], [5.241, 8.805, 9.771], [1.404, 4.589, 6.323], [4.121, 4.313, 14.708], [9.681, 7.553, 11.796], [8.938, 6.659, 6.314], [8.978, 0.225, 6.542], [10.159, 3.222, 12.068], [2.813, 1.052, 8.621], [2.009, 5.062, 10.396], [2.463, 2.356, 9.55], [1.617, 1.987, 10.848], [3.365, 5.882, 10.874], [6.415, 6.011, 12.005], [8.029, 9.513, 7.099], [4.483, 9.202, 20.041], [9.714, 1.113, 23.303], [4.466, 8.946, 22.202], [0.968, 7.507, 23.726], [6.215, 1.111, 23.304], [0.907, 2.67, 18.349], [9.714, 6.362, 23.302], [9.702, 3.935, 18.226], [2.716, 7.83, 21.91], [7.964, 8.949, 22.205], [2.716, 6.359, 23.299], [4.476, 3.932, 20.02], [0.962, 5.066, 23.669], [0.965, 3.696, 22.2], [9.682, 5.347, 19.59], [7.96, 5.069, 23.676], [2.69, 0.105, 19.569], [1.06, 9.225, 20.078], [7.966, 2.261, 23.729], [6.149, 6.726, 17.943], [6.216, 2.582, 21.914], [9.766, 9.189, 18.318], [7.966, 7.51, 23.73], [4.465, 7.507, 23.728], [7.964, 3.699, 22.203], [0.974, 1.245, 19.819], [7.935, 7.982, 18.331], [6.215, 0.101, 19.545], [9.693, 6.27, 15.333], [2.715, 2.579, 21.908], [4.463, 2.258, 23.728], [4.471, 7.892, 18.503], [7.96, -0.18, 23.678], [9.703, -0.14, 21.718], [2.738, 9.208, 18.07], [2.804, 6.709, 18.02], [0.968, 2.258, 23.727], [2.711, -0.145, 21.717], [2.709, 5.314, 19.601], [7.896, 3.951, 20.007], [4.487, 6.464, 19.901], [4.447, 2.644, 18.43], [9.653, 6.646, 17.843], [0.938, 6.45, 19.756], [6.18, 3.976, 18.001], [0.966, 8.946, 22.201], [9.714, 7.834, 21.914], [6.21, -0.142, 21.718], [0.962, -0.184, 23.671], [4.465, 3.696, 22.201], [2.712, 5.105, 21.716], [6.175, 9.229, 17.994], [2.708, 1.481, 17.951], [6.216, 6.359, 23.302], [6.209, 5.108, 21.716], [6.234, 5.317, 19.549], [9.728, 1.383, 18.024], [0.999, 3.944, 20.036], [4.466, -0.184, 23.673], [2.721, 3.957, 18.091], [6.216, 7.832, 21.914], [4.452, 1.232, 19.844], [9.703, 5.109, 21.717], [7.961, 2.668, 18.276], [9.696, 0.128, 19.648], [9.715, 2.583, 21.914], [2.715, 1.11, 23.301], [1.024, 7.966, 18.4], [4.465, 5.065, 23.672], [7.873, 9.226, 20.027], [6.142, 1.475, 17.928], [8.524, 8.13, 16.345], [9.556, 3.615, 14.319], [7.92, 1.243, 19.765], [-0.04, 8.893, 12.289], [0.357, 2.84, 16.152], [9.607, 3.076, 15.62], [6.912, 5.232, 15.293], [1.118, 6.694, 13.89], [0.661, 0.932, 12.934], [0.336, -0.021, 15.688], [9.254, 3.651, 12.988], [10.339, 6.512, 14.075], [6.813, 9.895, 15.07], [1.904, 5.262, 15.79], [7.96, 6.485, 19.753], [3.785, 5.19, 12.259], [8.385, 2.83, 16.197], [9.735, 7.285, 16.375], [0.538, 7.938, 16.411]]}, "run_times": ["melt and quench of 2 cells with the learned potential PET-MAD, 64 runs (162 atoms): 3,363 to 5,382 s each on 4 vCPUs (AMD EPYC).", "r²SCAN relaxation, 128 runs (162 atoms): 277 to 1,927 s each on 16 vCPUs (AMD EPYC, Intel Xeon).", "HSE06 single point, 4 runs (162 atoms): 402 to 919 s each on 16 vCPUs (AMD EPYC, Intel Xeon)."]}